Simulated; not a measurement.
{"formula": "Y3BiAs", "space_group": "Pnma", "property": "orbital make-up of the electronic states", "method": {"name": "r²SCAN+rVV10, with Löwdin's projections of the states", "program": "our DFT code", "known_error": "In our tests on 61 crystals, our DFT code and VASP agreed within 0.05 eV on a centre and 1 point on a share nine times in ten, but another choice of orbitals often changes a share by 10 to 60% of itself, and typically moves a centre by 0.1 eV, or by 0.3 for an early metal's d and 0.7 for a metal's p."}, "notes": ["Our DFT code projects the states on free atoms' orbitals, made orthogonal by Löwdin's method, and our own script averages over energy, so counts and shares are approximate.", "A shell's centre is the mean energy of the middle 80% of its filled states, over all its element's atoms, and its marks are the means around their 10% and 90% points. Its count includes its share of the bonds, so a formally empty shell has one too.", "Energies are from the Fermi level, and states are counted down to −17 eV. A shell may have gaps between its marks, so its centre is a mean and needn't be a level. Weight in a distant band can pull a mark far out, and the centre too.", "Densities of states are of both spins, and are converged to about 5%, except beside narrow peaks and in dips. Those at the Fermi level are averaged over about 0.1 eV, so beside a steep edge they take in its tail.", "The rest of the states lies in shells that aren't named, such as most elements' outer s, or in no orbital, as between the atoms. Most metals' empty p shells aren't projected on, so their neighbours' counts and shares take in part of that weight.", "The d shell of Y is wide enough to take in part of the neighbours' states, so its weight in the filled states and at the Fermi level can be too high.", "These states are calculated without spin–orbit coupling, which would split Bi 6p."], "structure": {"cell": {"a": 8.457, "b": 4.259, "c": 15.286}, "sites": [["Y", "4c", 0.0204, 0.25, 0.1081], ["Y", "4c", 0.1587, 0.25, 0.5315], ["Y", "4c", 0.3158, 0.25, 0.7819], ["Bi", "4c", 0.4047, 0.25, 0.1856], ["As", "4c", 0.187, 0.25, 0.9468]], "relaxed_in": "r²SCAN+rVV10", "starting_structure": "a calculated one from the Alexandria database"}, "values": {"filled_shells": {"Y 4d": {"electrons_per_atom": 2.1, "centre_eV": -2.09, "lower_mark_eV": null, "upper_mark_eV": -0.2}, "Bi 6s": {"electrons_per_atom": 1.6, "centre_eV": -11.4, "lower_mark_eV": -11.8, "upper_mark_eV": -10.8}, "Bi 6p": {"electrons_per_atom": 3.8, "centre_eV": -2.97, "lower_mark_eV": -4.4, "upper_mark_eV": -1.9}, "As 4s": {"electrons_per_atom": 1.5, "centre_eV": -11.23, "lower_mark_eV": -11.5, "upper_mark_eV": -10.6}, "As 4p": {"electrons_per_atom": 3.8, "centre_eV": -3.26, "lower_mark_eV": -4.4, "upper_mark_eV": -2.3}}, "states_at_the_fermi_level_per_eV_per_atom": 0.65, "mean_states_per_eV_per_atom_in_ranges_from_the_fermi_level": {"−1.5 to 0 eV": 0.42, "−0.3 to 0 eV": 0.62, "0 to 0.3 eV": 0.56, "0 to 1.5 eV": 0.67}, "shares_at_the_fermi_level_percent": {"Y 4d": 87, "As 4p": 2, "Bi 6p": 1, "the rest": 9}, "states_at_the_fermi_level_per_eV_per_atom_of_its_element": {"Y 4d": 0.95, "Bi 6s": 0.008, "Bi 6p": 0.048, "As 4s": 0.01, "As 4p": 0.06}}, "ground_state": {"method": "r²SCAN+rVV10", "program": "our DFT code", "energy_above_hull_meV_per_atom": 44, "magnetic_order": "none"}, "notes_on_the_results": {"notes": ["Part of Y 4d lies far down, among the s bands, which pull its lower mark down to −7.0 eV, so that isn't given as a value.", "Within 1.5 eV of the Fermi level the density of states, per eV and atom and averaged over about 0.1 eV, is highest (1.01) at −0.40 eV. It stays above half of that from −0.72 to +0.18 eV. Within 1.5 eV of the Fermi level it is lowest (0.015) at −1.05 eV."]}, "run_times": {"this_property": ["Our DFT code, r²SCAN+rVV10 single point with density of states (20 atoms, 120 k-points, 640-point k-mesh for the density of states): 83 s on 16 vCPUs (AMD EPYC)."]}}